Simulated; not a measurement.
{"formula": "RbLiPaS3", "space_group": "Cmcm", "property": "orbital make-up of the electronic states", "method": {"name": "r²SCAN+rVV10, with Löwdin's projections of the states", "program": "our DFT code", "known_error": "In our tests on 61 crystals, our DFT code and VASP agreed within 0.05 eV on a centre and 1 point on a share nine times in ten, but another choice of orbitals often changes a share by 10 to 60% of itself, and typically moves a centre by 0.1 eV, or by 0.3 for an early metal's d and 0.7 for a metal's p."}, "notes": ["Our DFT code projects the states on free atoms' orbitals, made orthogonal by Löwdin's method, and our own script averages over energy, so counts and shares are approximate.", "A shell's centre is the mean energy of the middle 80% of its filled states, over all its element's atoms, and its marks are the means around their 10% and 90% points. Its count includes its share of the bonds, so a formally empty shell has one too.", "Energies are from the valence-band top, and states are counted down to −12 eV, or −17 for Rb 4p, Pa 6d and S 3p. A shell may have gaps between its marks, so its centre is a mean and needn't be a level. Weight in a distant band can pull a mark far out, and the centre too.", "In reality the 5f states of Pa are much changed by spin–orbit coupling and by correlation, which are left out, so their figures are only a rough guide.", "The shares of the highest filled and the lowest empty state are means over any states that are degenerate with them. Those within 0.3 eV can differ, since a flatter band nearby can outweigh that state.", "The rest of the states lies in shells that aren't named, such as most elements' outer s, or in no orbital, as between the atoms. Most metals' empty p shells aren't projected on, so their neighbours' counts and shares take in part of that weight.", "The d shell of Pa is wide enough to take in part of the neighbours' states, so its weight in the filled states can be too high.", "These states are calculated without spin–orbit coupling, which would split Rb 4p.", "The remaining notes are on the crystal's structure and ground state.", "Few compounds of Pa have been made, so a missing competing phase is likelier than usual.", "A partly filled 5f shell has several states in r²SCAN, and a calculation can end in one that is up to 0.1 eV per atom above the lowest, with another gap and another ranking of the magnetic orders.", "r²SCAN puts the filled 5f levels of protactinium too high and the empty ones too low, so the real gap may be much wider than r²SCAN's.", "With spin–orbit coupling a gap in r²SCAN+rVV10 is usually too narrow, so it needn't be nearer the real one than the gap without.", "r²SCAN+rVV10 can choose the wrong magnetic order, or give one to a crystal that really has none."], "caution": "The crystal's structure or ground state is in some doubt; see the notes after the results.", "structure": {"cell": {"a": 4.128, "b": 14.064, "c": 10.629}, "sites": [["Rb", "4c", 0, 0.2607, 0.25], ["Li", "4c", 0, 0.5392, 0.25], ["Pa", "4a", 0, 0, 0], ["S", "4c", 0, 0.9486, 0.25], ["S", "8f", 0, 0.3778, 0.5534]], "relaxed_in": "r²SCAN+rVV10", "starting_structure": "a calculated one from the Open Quantum Materials Database"}, "values": {"filled_shells": {"Rb 4p": {"electrons_per_atom": 6.0, "centre_eV": -11.8, "lower_mark_eV": -12.1, "upper_mark_eV": -11.7}, "Pa 6d": {"electrons_per_atom": 2.4, "centre_eV": null, "lower_mark_eV": null, "upper_mark_eV": -3.3}, "Pa 5f": {"electrons_per_atom": 1.8, "centre_eV": -1.28, "lower_mark_eV": -3.4, "upper_mark_eV": 0.0}, "S 3p": {"electrons_per_atom": 4.7, "centre_eV": -3.44, "lower_mark_eV": -4.6, "upper_mark_eV": -2.6}}, "shares_within_0.3_eV_of_the_valence_band_top_percent": {"Pa 5f": 98, "S 3p": 1, "the rest": 1}, "shares_within_0.3_eV_of_the_conduction_band_bottom_percent": {"Pa 5f": 80, "Pa 6d": 10, "S 3p": 4, "the rest": 6}, "shares_of_the_highest_filled_state_percent": {"Pa 5f": 99, "S 3p": 1}, "shares_of_the_lowest_empty_state_percent": {"Pa 5f": 79, "Pa 6d": 12, "S 3p": 3, "the rest": 6}}, "ground_state": {"method": "r²SCAN+rVV10", "program": "our DFT code", "energy_above_hull_meV_per_atom": 0, "magnetic_order": "antiferromagnetic"}, "notes_on_the_results": {"notes": ["Part of Pa 6d lies far down, among the s bands, which pull its lower mark down to −13.3 eV, and can pull its centre too, which comes out at −5.52 eV, so neither is given as a value.", "The highest energy at which Rb 4p holds most of the states is −11.57 eV, and the next band begins 6.35 eV above that.", "The remaining notes are on the crystal's structure and ground state.", "The ground state's moments on protactinium are the spins alone, without the orbital moments that spin–orbit coupling brings. The real moments on protactinium, and their order, may be quite different, or they may vanish."]}, "run_times": {"this_property": ["Our DFT code, r²SCAN+rVV10 single point with density of states (24 atoms, 48 k-points, 336-point k-mesh for the density of states, spin-polarised): 2.5 min on 16 vCPUs (Intel Xeon)."]}}